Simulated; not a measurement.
{"material": "amorphous SiO₂/largely crystalline HfO₂ with an oxide layer of 50% Ba and 50% Y", "family": "dipole layers between amorphous silica and largely crystalline hafnia", "design": {"dopant": "Y", "codopant": "Ba", "share": 50}, "added_cations_1e14_per_cm2": {"Ba": 3.63, "Y": 3.63}, "method": "Learned potentials made this structure. NEP89 quenched the two films, and PET-MAD relaxed them, and then, with every mass set to 25 u, melted the middle of the stack at 5000 K, held it at 3200 K for 4.5 ps, cooled it to 1400 K in 9 ps and then to 100 K, and relaxed it. r²SCAN at 500 eV (PAW, Γ point, dipole correction) then relaxed it for up to 12 steps, towards 0.12 eV/Å. Atoms tagged 0 stayed where the potentials put them, and those tagged 2 moved as one body. The undoped stacks' and crystalline oxides' values were calculated beforehand in the DFT code, with the same PAW files. A threshold shift is the vacuum step of a blank, which is the same stack with a layer of HfO₂, less this stack's.", "check_against_measurements": "This method missed its check: for six elements, differences between mean shifts were 0.32 V off, where 0.25 was allowed and predicting no change gives 0.44. That supports a large change's direction, and not its size. The other quantities are unchecked. No measured shift was compared for Ba. Measured with Y alone, in other stacks: −0.14 V for 0.1 nm of its oxide, and −0.22 V for 0.7 nm (Zheng et al., IEEE Transactions on Electron Devices, 2022).", "limits": "There is no silicon channel, gate metal or fixed charge, and the layer was put at the interface by hand. The potentials have no explicit long-range electrostatics. PET-MAD's energies favour large dipoles more than r²SCAN's do, so it probably exaggerates differences between layers. The slab's free faces can set its gap. The melt's height is fixed by an assumed volume for each oxide, which the added thickness mostly repeats.", "note": "This is one small glass. Its step scatters from glass to glass by 0.6 to 1.2 V, depending on the layer, so only the mean of many is a prediction. A state's shares are as the DFT code divides it among the atoms, and another division would give other shares.", "zero_of_the_shifts": "The blank only adds HfO₂ to HfO₂, which should shift nothing, yet its vacuum step lies 0.26 ± 0.05 V from that of the stack with no layer, for an unknown cause. So the zero of these shifts is unsure by about that much, and those from the blank were mostly more negative than the measured ones.", "threshold_shift_of_all_cells_V": {"mean": -1.091, "standard_error": 0.063, "cells": 128, "mean_from_the_stack_with_no_layer": -0.827}, "r2SCAN": {"vacuum_step_hafnia_less_silica_eV": -0.035, "slab_gap_eV": 4.173, "highest_filled_state_shares": {"O": 0.95, "Si": 0.0, "Hf": 0.05, "Ba": 0.0, "Y": 0.0}, "lowest_empty_state_shares": {"O": 0.68, "Si": 0.28, "Hf": 0.0, "Ba": 0.02, "Y": 0.02}, "threshold_shift_V": -0.512, "largest_force_left_eV_per_angstrom": 0.324, "dopants": {"Ba": {"effective_coordination_number": 5.33, "oxygen_bond_angstrom": 2.677, "share_of_its_oxygens_on_Si": 0.67, "share_of_its_oxygens_on_Hf": 0.38}, "Y": {"effective_coordination_number": 4.76, "oxygen_bond_angstrom": 2.229, "share_of_its_oxygens_on_Si": 0.53, "share_of_its_oxygens_on_Hf": 0.53}}, "Si_O_Si_bridges": 41, "oxygens_on_one_Si": 14, "O_O_bonds": 0}, "structure_from_the_learned_potentials": {"cell_angstrom": [10.5, 10.5, 29.0], "elements": "O O Si Si O O O O O Si O O O Si Si Si O O Si O Si O O Si O Si O Si O O O O O O O Si Si O Si O Si Si Si O O O Si Si O Si O O O O Si O O Si O O O O O O Si O O O O O Si O Hf O O O O Hf Hf Hf O O O O O Hf O Hf O Hf O O O O Hf Hf O O Hf O O O Hf Hf Hf O O O O Hf O O Hf O O Hf Hf O O O O O O O O Hf O Hf O O O O Hf O O O Hf Hf O Hf O O Hf O O O Ba Ba Y O O Y O O O O O Ba O Y Y Ba", "tags": "010111000101001111101011001110110110000000100001010000011011101101010011221212221111212121112222121211121222112221121122122111121112122122211212111111111111111111", "positions_angstrom": [[4.548, 9.423, 6.049], [9.642, 3.59, 9.205], [1.286, 8.733, 8.658], [0.196, 3.594, 10.421], [4.757, 4.292, 13.968], [3.357, 1.536, 10.285], [8.358, 1.677, 8.219], [8.595, 7.397, 7.512], [8.01, 4.345, 7.324], [4.656, 5.51, 9.897], [7.079, 8.586, 5.559], [10.152, 1.491, 14.095], [4.397, 6.359, 8.436], [4.321, 5.8, 6.939], [6.059, 8.811, 12.95], [4.819, 2.359, 10.283], [8.448, 6.657, 9.9], [0.235, 5.773, 13.583], [10.445, 9.094, 11.006], [0.946, 1.65, 8.201], [9.34, 7.581, 8.945], [2.76, 8.645, 7.97], [6.078, 1.484, 9.591], [5.374, 2.894, 13.5], [8.089, 6.135, 5.333], [7.242, 4.876, 5.98], [10.426, 7.677, 11.787], [2.378, 2.094, 9.073], [4.705, 1.669, 14.426], [6.336, 0.711, 5.077], [4.868, 8.368, 13.976], [3.582, 5.936, 10.958], [6.229, 2.314, 7.116], [6.59, 7.817, 11.747], [2.206, 7.51, 16.481], [0.662, 1.818, 6.59], [0.393, 9.435, 5.983], [3.767, 2.085, 8.051], [6.037, 2.273, 5.519], [2.039, 2.406, 6.014], [8.977, 3.139, 7.788], [6.831, 1.205, 8.117], [0.417, 1.208, 12.715], [0.237, 0.528, 5.684], [6.647, 10.227, 7.496], [4.456, 2.57, 5.378], [3.451, 2.866, 6.633], [7.354, 6.539, 11.111], [1.895, 8.942, 5.541], [1.197, 8.79, 16.548], [9.952, 2.892, 6.505], [6.951, 3.549, 5.007], [3.434, 4.455, 6.916], [9.718, 8.455, 5.39], [8.378, 7.651, 5.925], [4.653, 3.848, 9.659], [1.713, 3.404, 9.814], [3.227, 8.516, 6.396], [5.405, 10.142, 12.238], [10.191, 10.361, 11.984], [9.289, 9.014, 9.825], [3.613, 6.975, 6.069], [5.155, 2.529, 11.879], [6.206, 5.639, 10.448], [6.135, 9.835, 5.998], [8.367, 5.961, 12.278], [0.512, 7.299, 8.834], [10.371, 8.51, 15.696], [0.296, 9.447, 7.596], [5.799, 5.492, 6.373], [10.008, 6.13, 12.231], [1.327, 9.396, 10.146], [1.421, 0.128, 22.463], [5.256, 8.882, 21.984], [7.794, 0.324, 16.479], [0.053, 0.131, 23.936], [1.15, 7.186, 20.305], [9.258, 1.877, 23.564], [1.42, 7.128, 22.462], [9.258, 8.876, 23.566], [3.515, 5.347, 18.099], [7.922, 3.552, 16.534], [3.891, 0.196, 20.103], [9.086, 7.178, 20.104], [5.301, 7.131, 23.942], [7.57, 7.158, 18.578], [8.113, 0.127, 23.992], [4.953, 5.322, 19.837], [2.533, 1.878, 22.18], [10.196, 5.42, 19.892], [3.818, 3.643, 19.978], [1.983, 0.956, 12.868], [0.054, 7.13, 23.937], [8.113, 3.628, 23.99], [4.005, 8.876, 23.567], [6.67, 7.128, 22.468], [6.259, 5.366, 18.309], [0.006, 5.383, 21.979], [2.442, 0.158, 18.659], [7.781, 1.878, 22.18], [7.446, 7.117, 16.49], [0.994, 5.49, 18.359], [7.689, 3.701, 18.557], [1.421, 3.628, 22.463], [4.964, 8.886, 19.867], [8.112, 7.127, 23.993], [5.301, 0.13, 23.941], [7.782, 5.379, 22.179], [3.486, 1.886, 18.215], [4.956, 1.947, 19.814], [7.784, 8.877, 22.18], [5.302, 3.63, 23.942], [4.005, 5.377, 23.568], [6.286, 8.938, 18.364], [9.111, 3.643, 20.082], [4.006, 1.876, 23.569], [7.646, 0.128, 18.637], [6.374, 7.137, 20.299], [0.006, 8.882, 21.98], [5.255, 5.382, 21.985], [3.874, 7.056, 20.04], [0.053, 3.629, 23.935], [2.86, 3.628, 23.99], [9.101, 0.104, 20.127], [1.138, 3.598, 20.196], [10.194, 1.876, 19.913], [6.375, 3.612, 20.288], [6.67, 0.127, 22.469], [6.399, 0.192, 20.296], [6.286, 1.929, 18.224], [8.805, 5.452, 18.358], [2.861, 0.127, 23.991], [2.403, 7.064, 18.607], [0.006, 1.882, 21.978], [2.534, 8.878, 22.176], [1.177, 0.033, 20.308], [9.257, 5.378, 23.565], [6.669, 3.628, 22.468], [5.254, 1.883, 21.984], [2.228, 3.628, 18.402], [0.977, 1.661, 18.381], [2.86, 7.127, 23.99], [10.185, 8.867, 19.877], [2.533, 5.378, 22.178], [8.792, 8.906, 18.24], [7.406, 9.297, 13.724], [7.678, 0.976, 12.018], [2.53, 4.716, 12.705], [3.751, 10.454, 13.576], [6.94, 2.655, 13.804], [0.01, 2.414, 11.568], [8.271, 8.892, 15.687], [8.908, 1.853, 18.302], [3.485, 8.894, 18.404], [1.206, 3.441, 16.568], [0.939, 8.805, 18.228], [1.731, 10.347, 16.395], [10.024, 5.497, 16.009], [0.136, 5.046, 11.126], [6.624, 2.002, 15.95], [0.039, 1.695, 16.354], [5.032, 6.277, 15.876]]}, "structure_after_r2SCAN": {"cell_angstrom": [10.5, 10.5, 29.0], "elements": "O O Si Si O O O O O Si O O O Si Si Si O O Si O Si O O Si O Si O Si O O O O O O O Si Si O Si O Si Si Si O O O Si Si O Si O O O O Si O O Si O O O O O O Si O O O O O Si O Hf O O O O Hf Hf Hf O O O O O Hf O Hf O Hf O O O O Hf Hf O O Hf O O O Hf Hf Hf O O O O Hf O O Hf O O Hf Hf O O O O O O O O Hf O Hf O O O O Hf O O O Hf Hf O Hf O O Hf O O O Ba Ba Y O O Y O O O O O Ba O Y Y Ba", "tags": "010111000101001111101011001110110110000000100001010000011011101101010011221212221111212121112222121211121222112221121122122111121112122122211212111111111111111111", "positions_angstrom": [[4.548, 9.423, 6.049], [9.649, 3.585, 9.179], [1.286, 8.733, 8.658], [0.309, 3.693, 10.285], [4.983, 4.474, 13.782], [3.325, 1.63, 10.277], [8.358, 1.677, 8.219], [8.595, 7.397, 7.512], [8.01, 4.345, 7.324], [4.67, 5.512, 9.897], [7.079, 8.586, 5.559], [10.285, 1.648, 13.876], [4.397, 6.359, 8.436], [4.321, 5.8, 6.939], [6.338, 9.068, 12.83], [4.816, 2.403, 10.228], [8.463, 6.669, 9.866], [0.418, 5.7, 13.342], [10.486, 9.138, 10.981], [0.946, 1.65, 8.201], [9.353, 7.603, 8.939], [2.76, 8.645, 7.97], [6.052, 1.483, 9.551], [5.602, 3.082, 13.328], [8.089, 6.135, 5.333], [7.242, 4.876, 5.98], [10.424, 7.738, 11.774], [2.38, 2.141, 9.036], [5.111, 1.874, 14.368], [6.336, 0.711, 5.077], [5.262, 8.652, 13.974], [3.578, 5.843, 10.964], [6.229, 2.314, 7.116], [6.721, 7.901, 11.718], [2.741, 7.502, 16.014], [0.662, 1.818, 6.59], [0.393, 9.435, 5.983], [3.767, 2.085, 8.051], [6.037, 2.273, 5.519], [2.039, 2.406, 6.014], [8.977, 3.139, 7.788], [6.831, 1.205, 8.117], [0.627, 1.289, 12.573], [0.237, 0.528, 5.684], [6.647, 10.227, 7.496], [4.456, 2.57, 5.378], [3.451, 2.866, 6.633], [7.397, 6.576, 11.099], [1.895, 8.942, 5.541], [1.924, 8.906, 15.99], [9.952, 2.892, 6.505], [6.951, 3.549, 5.007], [3.434, 4.455, 6.916], [9.718, 8.455, 5.39], [8.378, 7.651, 5.925], [4.746, 3.872, 9.553], [1.78, 3.552, 9.583], [3.227, 8.516, 6.396], [5.622, 10.354, 12.143], [10.337, 10.457, 11.898], [9.317, 9.05, 9.803], [3.613, 6.975, 6.069], [5.159, 2.627, 11.794], [6.21, 5.701, 10.467], [6.135, 9.835, 5.998], [8.444, 5.959, 12.221], [0.512, 7.299, 8.834], [11.082, 8.782, 15.125], [0.296, 9.447, 7.596], [5.799, 5.492, 6.373], [10.084, 6.141, 12.088], [1.368, 9.398, 10.123], [2.029, 0.284, 21.949], [5.864, 9.038, 21.47], [8.462, 0.542, 16.067], [0.661, 0.288, 23.422], [1.762, 7.403, 19.793], [9.866, 2.034, 23.05], [2.028, 7.284, 21.948], [9.866, 9.032, 23.052], [4.117, 5.496, 17.61], [8.746, 3.572, 16.088], [4.473, 0.351, 19.534], [9.703, 7.355, 19.583], [5.909, 7.287, 23.428], [8.182, 7.326, 18.079], [8.721, 0.284, 23.478], [5.558, 5.47, 19.328], [3.141, 2.034, 21.666], [10.777, 5.578, 19.427], [4.42, 3.803, 19.481], [2.181, 1.07, 12.817], [0.662, 7.287, 23.423], [8.721, 3.785, 23.476], [4.613, 9.033, 23.053], [7.278, 7.284, 21.954], [6.863, 5.514, 17.784], [0.614, 5.54, 21.465], [3.042, 0.312, 18.067], [8.389, 2.034, 21.666], [8.161, 7.314, 16.001], [1.61, 5.658, 17.951], [8.292, 3.853, 18.153], [2.029, 3.784, 21.949], [5.56, 9.037, 19.358], [8.72, 7.283, 23.479], [5.909, 0.286, 23.427], [8.39, 5.535, 21.665], [4.034, 2.069, 17.69], [5.516, 2.106, 19.309], [8.392, 9.034, 21.666], [5.91, 3.786, 23.428], [4.613, 5.534, 23.054], [6.894, 9.09, 17.859], [9.728, 3.807, 19.635], [4.614, 2.033, 23.055], [8.252, 0.255, 18.197], [6.98, 7.289, 19.78], [0.614, 9.039, 21.466], [5.863, 5.539, 21.471], [4.485, 7.198, 19.562], [0.661, 3.786, 23.421], [3.468, 3.785, 23.476], [9.711, 0.217, 19.659], [1.751, 3.673, 19.648], [10.847, 1.991, 19.417], [6.978, 3.774, 19.791], [7.278, 0.283, 21.955], [6.976, 0.35, 19.793], [6.839, 2.123, 17.721], [9.384, 5.586, 17.912], [3.469, 0.284, 23.477], [3.028, 7.208, 18.14], [0.614, 2.039, 21.464], [3.142, 9.035, 21.662], [1.794, 0.218, 19.768], [9.865, 5.534, 23.051], [7.277, 3.785, 21.954], [5.862, 2.04, 21.47], [2.813, 3.797, 17.847], [1.464, 1.71, 17.729], [3.468, 7.284, 23.476], [10.83, 9.035, 19.347], [3.141, 5.535, 21.664], [9.421, 9.067, 17.723], [7.784, 9.577, 13.409], [7.865, 1.19, 11.705], [2.62, 4.485, 12.724], [3.985, 10.638, 13.722], [7.211, 2.937, 13.419], [0.27, 2.49, 11.411], [8.944, 9.127, 15.219], [9.402, 2.023, 17.985], [4.103, 9.01, 17.9], [1.716, 3.73, 16.096], [1.577, 9.053, 17.642], [2.796, 10.257, 15.736], [10.688, 5.943, 15.738], [0.181, 5.157, 10.906], [7.206, 2.144, 15.523], [0.092, 2.258, 15.992], [5.596, 6.474, 15.428]]}, "run_times": ["melt and quench of 2 cells with the learned potential PET-MAD, 64 runs (162 atoms): 2,029 to 4,530 s each on 4 vCPUs (AMD EPYC, Intel Xeon).", "r²SCAN relaxation, 128 runs (162 atoms): 105 to 1,453 s each on 16 vCPUs (AMD EPYC, Intel Xeon).", "HSE06 single point, 4 runs (162 atoms): 361 to 460 s each on 16 vCPUs (AMD EPYC)."]}